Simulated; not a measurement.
{"formula": "CaV2O6", "space_group": "C2/m", "property": "Seebeck coefficient against doping and temperature", "of": {"carriers": "holes"}, "method": {"name": "Boltzmann equation at a constant relaxation time, on HSE06's bands with spin–orbit coupling, as our own script fitted them to its levels and r²SCAN's", "program": "The DFT code and BoltzTraP2 26.3.1", "known_error": "In our only tests with gaps over 1 eV in r²SCAN, on three oxides and TiCoSb, whose gaps reach 2.2 eV, it fell short of all 14 measured coefficients, typically by a third."}, "notes": ["BoltzTraP2 interpolated the bands from 217 k-points that symmetry leaves distinct, and misses further points near the edges by about 2 meV.", "Each mass is that of one parabolic band with as many holes and the same conductivity or Seebeck coefficient.", "The values without an axis are for grains of all orientations side by side. In so low a symmetry the axes are the conductivity's principal ones, which are found anew at each doping and temperature.", "While one sign of carrier conducts, the coefficient depends on how the relaxation time changes with energy, and not on its length. The second set of values has scattering in proportion to the density of states, which in doped crystals missed measurements by more, nearly always falling short, and sometimes had the wrong sign.", "Doping only moves the Fermi level in the static crystal's bands, which is crude at 10²¹ per cm³. Phonon drag and polarons are left out, and whether the crystal can be so doped or so heated isn't calculated.", "The remaining notes are on the crystal's structure and ground state.", "In our tests on thirteen oxides of pentavalent V, the gap in r²SCAN was from 13% narrower than the measured one to 30% wider, and more often wider."], "caution": "Some of these results are doubtful; see the notes after them.", "structure": {"cell": {"a": 10.114, "b": 3.636, "c": 7.132, "beta": 103.49}, "sites": [["Ca", "2a", 0, 0, 0], ["V", "4i", 0.2363, 0, 0.6712], ["O", "4i", 0.0903, 0, 0.7284], ["O", "4i", 0.246, 0, 0.3964], ["O", "4i", 0.3601, 0, 0.8739]], "relaxed_in": "r²SCAN", "starting_structure": "a calculated one from the Materials Project"}, "values": {"net_doping_per_cm3": [1e+18, 1e+19, 1e+20, 1e+21], "seebeck_coefficient_microvolt_per_K": {"300 K": [800, 602, 405, 213], "600 K": [861, 662, 464, 266], "900 K": [893, 695, 497, 298]}, "seebeck_coefficient_with_scattering_by_density_of_states_microvolt_per_K": {"300 K": [699, 501, 307, 141], "600 K": [827, 629, 431, 241], "900 K": [888, 690, 492, 297]}, "seebeck_coefficient_by_axis_microvolt_per_K": {"best conducting": {"300 K": [791, 592, 395, 216], "600 K": [862, 664, 466, 267], "900 K": [898, 700, 502, 304]}, "second": {"300 K": [804, 605, 408, 207], "600 K": [858, 660, 461, 264], "900 K": [889, 690, 492, 293]}, "third": {"300 K": [812, 614, 416, 218], "600 K": [863, 664, 466, 268], "900 K": [892, 694, 496, 297]}}, "conductivity_over_relaxation_time_1e18_per_ohm_m_s": {"300 K": [0.0053, 0.052, 0.52, 4.9], "600 K": [0.0036, 0.036, 0.35, 3.4], "900 K": [0.0028, 0.028, 0.28, 2.7]}, "conductivity_over_relaxation_time_by_axis_1e18_per_ohm_m_s": {"best conducting": {"300 K": [0.0061, 0.061, 0.61, 5.7], "600 K": [0.0042, 0.042, 0.41, 4.0], "900 K": [0.0033, 0.033, 0.33, 3.2]}, "second": {"300 K": [0.006, 0.06, 0.6, 5.6], "600 K": [0.004, 0.04, 0.4, 3.8], "900 K": [0.0031, 0.031, 0.31, 3.0]}, "third": {"300 K": [0.0036, 0.036, 0.36, 3.4], "600 K": [0.0025, 0.025, 0.25, 2.4], "900 K": [0.002, 0.02, 0.2, 1.9]}}, "fermi_level_below_the_valence_band_top_eV": {"300 K": [-0.17, -0.11, -0.05, 0.02], "600 K": [-0.41, -0.29, -0.17, -0.05], "900 K": [-0.66, -0.48, -0.3, -0.12]}, "conductivity_mass_in_electron_masses": {"300 K": [5.4, 5.4, 5.4, 5.8], "600 K": [7.9, 7.9, 8.0, 8.3], "900 K": [10, 10, 10, 10]}, "seebeck_mass_in_electron_masses": {"300 K": [11, 11, 11, 11], "600 K": [8.6, 8.6, 8.6, 8.3], "900 K": [7.4, 7.4, 7.4, 7.2]}, "highest_power_factor_over_relaxation_time_1e10_W_per_m_K2_s": {"300 K": 22, "600 K": 24, "900 K": 24}, "doping_at_that_power_factor_per_cm3": {"300 K": 1e+21, "600 K": 1e+21, "900 K": 1e+21}, "seebeck_coefficient_at_that_power_factor_microvolt_per_K": {"300 K": 213, "600 K": 266, "900 K": 298}, "gap_of_these_bands_eV": 4.51}, "ground_state": {"method": "r²SCAN", "program": "dft", "energy_above_hull_meV_per_atom": 0, "magnetic_order": "none"}, "notes_on_the_results": {"notes": ["The holes are so heavy that they may hop rather than move in bands, which the calculation assumes.", "The bands are r²SCAN's, corrected by a fit to HSE06's own levels at 55 k-points. Near the edges the fit misses a point that is left out of it by about 5 meV, on average.", "The bands have a gap of 4.51 eV, against a gap of 3.21 eV in r²SCAN with spin–orbit coupling.", "Within 0.3 eV of their top, the valence bands have maxima at the zone-boundary point k = (1, 0, 0) (one valley), at a point near k = (0.29, 0.32, −0.32) (4 valleys, 0.03 eV lower) and at a point near k = (0.01, 0.23, −0.5) (2 valleys, 0.11 eV lower). Here k is in the reciprocal axes of the conventional cell. Valleys with a barrier of under 15 meV between them count as one.", "The highest power factor is sought among the dopings of 10¹⁷ to 10²¹ per cm³ that give the coefficient the carriers' own sign, and leave the Fermi level within 0.5 eV of the gap. At 300, 600 and 900 K it is still rising at one of those limits.", "The remaining notes are on the crystal's structure and ground state.", "Only estimates put some other structures of this formula higher, so one may still be lower. They rest partly on a stored DFT result in the DFT code's r²SCAN, and partly on a structure that a learned potential relaxed, and DFT didn't."]}, "run_times": {"this_property": ["r²SCAN+SOC single point with band energies, 4 runs (9 atoms, 100 k-points): from 18 s (bands at 18 k-points) to 39 s (bands at 80 k-points) on 16 vCPUs, summing to 1.7 min.", "Gaussian-process model of a hybrid's correction to the bands, 3 runs: 1 to 3 s each on 4 vCPUs (AMD EPYC), summing to 6 s.", "HSE06+SOC single point with band energies, 2 runs (9 atoms, 50 k-points, light settings): 4.5 min (bands at 16 k-points) and 16 min (bands at 21 k-points) on 16 vCPUs.", "BoltzTraP2, band interpolation and Boltzmann transport (9 atoms, 10 bands, 217 irreducible k-points): 11 s on 4 vCPUs (AMD EPYC).", "BoltzTraP2, band interpolation and search for valleys (9 atoms, 10 bands, 217 irreducible k-points): 4 s on 4 vCPUs (AMD EPYC).", "Together these used 6.1 vCPU-hours."]}}